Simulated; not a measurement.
{"formula": "VSe2", "space_group": "P-3m1", "property": "the optical frequencies, with the atoms that move in each", "method": {"name": "lattice dynamics at Γ, starting from the crystal as relaxed in LDA", "program": "our DFT code", "run_in": "LDA", "as_run": ["Our DFT code calculated the vibrations at Γ by perturbation theory in LDA, for the relaxed crystal."], "in_general": "The harmonic frequencies at the zone centre of the primitive cell are calculated in the ground state's own method and magnetic order, for a metal or an insulator. They leave out the longitudinal shift, anharmonicity and the rest of the zone, so they can't show that a crystal is stable. Against 15 or more crystals' measurements, r²SCAN's and HSE06's highest frequency was typically 2 or 3% off, more if soft. Our DFT code gives the force constants, or VASP the forces on displaced atoms, from which our own scripts take them. The scripts impose the crystal's symmetry and the acoustic sum rule, and find the modes."}, "notes": ["Our DFT code calculated the vibrations at Γ by perturbation theory in LDA, for the relaxed crystal."], "values": {"lowest_optical_vibration_at_Γ_in_cm⁻¹": 154, "highest_vibration_at_Γ_without_the_longitudinal_shift_in_cm⁻¹": 363}, "structure": {"cell": {"a": 3.253, "c": 5.937}, "sites": [["V", "1a", 0, 0, 0], ["Se", "2d", "1/3", "2/3", 0.2619]], "relaxed_in": "LDA", "starting_structure": "a calculated one from the Materials Project"}, "notes_on_the_results": {"notes": ["Optical vibrations at Γ in cm⁻¹, each with the element that has the largest share of its kinetic energy: 154 (×2, 100% Se), 226 (100% Se), 236 (×2, 76% V), 363 (76% V).", "Each element's frequency in cm⁻¹, if one of its atoms moved in every primitive cell, all in step, with the other atoms held, as a root mean square over sites and directions: V 247 and Se 162. That leaves out the forces between an atom and its own copies, the nearest 3.3 Å away, so an atom that moved alone could be far faster. The root mean square of all the frequencies at Γ, with the three acoustic ones as zero, is 195 cm⁻¹."]}, "run_times": {"this_calculation": ["Our DFT code, LDA DFPT Γ-point phonons with their ground state (3 atoms, 4,400 k-points): 29 s on 16 vCPUs (AMD EPYC)."]}}